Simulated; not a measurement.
{"fragment": "SiH2Cl", "formula": "SiH2Cl", "covered_by": "Si*, 18 in the cell, or 15.6 a nm²", "face": "NiSi₂(111)", "about": "Part of a network of reactions for the thermal atomic layer deposition of NiSi2 on itself. The slab was cut from the crystal at rev-vdW-DF2's lattice (a = 5.437 Å), and is 10.9 Å thick, with its lowest 50% of atoms held and Si outermost. In rev-vdW-DF2 it had the lowest surface energy of 18 endings of 9 low-index faces that aren't polar, each in its smallest cell, at chemical potentials midway between those of the film's equilibria with its two neighbouring solids. In rev-vdW-DF2's tests of this slab with Cl, CO and an adatom, a finer k-mesh than the energies' moved an energy of adsorption by up to 0.02 eV (2.5%), a wider cell (where the site was the same) by 0.009 eV (1.1%), and more held layers by 0.01 eV (1.2%), where the percentages are of those energies' mean size.", "method": "Plane-wave PAW DFT in our DFT code. rev-vdW-DF2 made the structures and vibrations, from starts that learned potentials proposed, and r²SCAN+rVV10, optB88-vdW and RPBE are single points on those structures. optB88-vdW is close kin to rev-vdW-DF2, so their agreement shows little. RPBE has no dispersion, so it binds large fragments too weakly, to the slab and to each other. A star marks what is adsorbed. Energies are electronic, with no zero-point energy unless they say so. PET-MAD ran with D3 dispersion. The slab is Ni36Si72, with its lowest 54 atoms held, in a cell of 1.15 nm² by 30 Å, with a dipole correction. Its k-mesh is 2×2 shifted for structures and 3×3 shifted for energies, which are extrapolated from a Gaussian smearing of 0.2 eV. Each energy had a search for lower electronic states. rev-vdW-DF2's also tested for a magnet, and the other methods have spin only where it found one. In a bond or a structure the slab's atoms are marked (s) and the layer's (l), and z is from the slab's highest atom under the layer alone. Atoms count as bonded within 1.22 times the sum of their covalent radii plus 0.1 Å, and hollows of different stacking aren't told apart. Wavenumbers are with the slab held still, so by the reduced mass the stretch of a bond to one of its atoms is too low, by up to about half where that atom is much the lighter. The layer is held still too, so the stretch of a heavy atom's bond to one of its light atoms can be several times too low. The layer serves as the surface. Its atoms stay near their places in the lowest arrangement found in which all touch the slab, and none of the slab's moves by over about 1.8 Å. Each energy is taken against that layer alone. Whatever the equation names is added to the whole layer. Whether such a layer would form, or last at a process's temperature, isn't tested here.", "the_layer_alone_in_rev-vdW-DF2": {"copies_by_their_bonds": {"Si to 1 Ni and 3 Si": 9, "Si to 1 Si": 9}, "contacts_of_bonding_length_between_copies": {"Si–Si": 27}}, "known_errors": ["Against 9 binding energies of H, O and small molecules on Ru, Rh and Ir, derived from measurements, the mean absolute error was 0.33 eV (29% of the mean size) in rev-vdW-DF2, 0.49 (43%) in r²SCAN+rVV10, 0.33 (29%) in optB88-vdW and 0.29 (25%) in RPBE. In rev-vdW-DF2, all of them were too strong. RPBE's error is mostly that of NH₃ and two alkanes, which it binds too weakly or not at all. In rev-vdW-DF2, 7 differences between them of over 0.2 eV (0.61 on average) were 25% off, and 100% had the right sign. So rev-vdW-DF2 missed our pass mark (0.2 eV and 25%, with differences under 50% off and 85% right in sign). Trends between faces are barely tested. No measured case had a halogen, a precursor or a large ligand, or was on Mo or a compound.", "That check is of clean faces. Among spectators only two values were checked, water's binding among O on Ru and CO's barrier to burning among O on Rh (with 0.44 of a layer, against the measured 0.5), and the mean absolute error was 0.18 eV (20% of the mean size) in rev-vdW-DF2, 0.33 (37%) in r²SCAN+rVV10, 0.18 (21%) in optB88-vdW and 0.27 (30%) in RPBE. These are too few for a pass.", "A lower arrangement may exist. A fragment that is no step's reactant has seldom had such a start.", "Of 161 random states and tops on covered faces, a search twice as long from another seed found one lower by over 0.1 eV for 29 (18%), by 1.12 eV at most, and only a higher one for 25. It found one for 1 of the 2 that had none.", "In 14 random cases with no spin in the narrower cells, VASP's r²SCAN+rVV10 gave the saddles' heights over their two ends within 0.008 eV of this program's on average (1.0% of their mean size), and 0.04 eV at worst."], "search": "The learned potential PET-MAD relaxed 40 starts, and then 16 changes to the lowest. Another learned potential relaxed the lowest again, with more starts. DFT relaxed 2 of the proposed structures.", "reaction": "SiH4(g) + HCl(g) → SiH2Cl* + 1.5 H2(g)", "its_energy_eV": {"covered": {"rev-vdW-DF2": -1.75, "r²SCAN+rVV10": -1.88, "optB88-vdW": -2.01, "RPBE": -1.29, "range": "0.72 eV, 42% of their mean size (0.26 eV without RPBE)", "signs": "agree"}, "clean": {"rev-vdW-DF2": -1.52, "r²SCAN+rVV10": -1.64, "optB88-vdW": -1.58, "RPBE": -0.96}}, "rise_from_the_clean_face_eV": {"rev-vdW-DF2": -0.23, "r²SCAN+rVV10": -0.24, "optB88-vdW": -0.43, "RPBE": -0.32, "range": "0.20 eV, 66% of their mean size (0.20 eV without RPBE)", "signs": "agree"}, "in_rev-vdW-DF2": {"bonded": "Si to 1 Si", "bonded_on_the_clean_face": "Si to 1 Si", "bonds_to_the_slab_Å": {"Si1–Si(l)": [2.34]}, "own_bonds_Å": {"Si1–H2": 1.49, "Si1–H3": 1.49, "Si1–Cl4": 2.08}, "bader_charge_e": 0.0, "bader_charges_e": {"Si1": 2.02, "H2": -0.63, "H3": -0.63, "Cl4": -0.75}, "work_function_eV": {"the_layer_alone": 4.77, "with_it": 4.58}, "wavenumbers_cm-1": "13 32 58 107 296 452 504 649 759 899 2147 2164", "structure_Å": "Si1 0.00 0.00 5.38; H2 1.23 0.61 5.97; H3 -1.22 0.63 5.96; Cl4 -0.02 -2.02 5.87; Si(l) 0.01 0.12 3.04"}, "doubts": ["Some of these results are doubtful; see the notes after them."], "notes_on_the_results": {"doubts": ["SiH2Cl* moves an atom of the slab or the layer by 1.37 Å, so it doesn't simply lie on the face as that was cut."]}, "run_times": ["a search for a fragment's layers with the learned potential PET-MAD (129 atoms): 3,088 s on 16 vCPUs (AMD EPYC).", "anneals by molecular dynamics, and relaxations with a learned potential, and not DFT (126 atoms): 99 s on one shared H100.", "relaxations with a learned potential, and not DFT, 2 runs (126 to 130 atoms): 1 to 14 s each on one shared H100.", "rev-vdW-DF2 relaxation of a slab in our DFT code, 4 runs (126 to 130 atoms): 89 to 304 s each on 16 vCPUs (AMD EPYC, Intel Xeon).", "rev-vdW-DF2 single point on a slab in our DFT code, with a search for lower electronic states, 4 runs (126 to 130 atoms): 62 to 766 s each on 16 vCPUs (AMD EPYC, Intel Xeon).", "a search for a fragment's poses with the learned potential PET-MAD (130 atoms): 257 s on 16 vCPUs (AMD EPYC).", "r²SCAN+rVV10 single point on a slab in our DFT code, with a search for lower electronic states, 2 runs (126 to 130 atoms): 203 to 443 s each on 16 vCPUs (AMD EPYC, Intel Xeon).", "optB88-vdW single point on a slab in our DFT code, with a search for lower electronic states, 2 runs (126 to 130 atoms): 143 to 205 s each on 16 vCPUs (Intel Xeon).", "RPBE single point on a slab in our DFT code, with a search for lower electronic states, 2 runs (126 to 130 atoms): 53 to 54 s each on 16 vCPUs (AMD EPYC).", "rev-vdW-DF2 force constants of an adsorbate by finite differences in our DFT code (130 atoms): 745 s on 16 vCPUs (Intel Xeon)."]}